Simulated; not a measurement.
{"formula": "SrFeSbO5", "space_group": "C2/c", "property": "lattice thermal conductivity", "of": {"temperature_K": 600}, "method": {"name": "the phonons' Boltzmann equation by relaxation times, with three-phonon and isotope scattering but none by spins, and wave-like tunnelling between branches, on forces from r²SCAN+U", "program": "The DFT code and phono3py 4.13, with our own scripts for the force constants", "known_error": "In our tests near 300 K, some in PBEsol, crystals that were too anharmonic for this method or had imaginary modes came out at 0.3 to 4 times the measured value."}, "notes": ["The crystal is taken as perfectly ordered, and any mixing of its elements on one kind of site, as in a solid solution, would usually lower the conductivity, and greatly if their masses differ widely.", "The forces are those of the antiferromagnetic state that was calculated, at 0 K. Heat that the spins carry is left out, and so is their scattering of phonons. That scattering would lower the lattice's part, above all where the spins are disordered. In our test at 300 K, MnF₂, MnO and MnTe, and NiO and Fe₂O₃ with a U, came out at 0.7 to 1.4 times their measured conductivities, but Cr₂O₃ at 3.4 times.", "Wavevectors q are in the reciprocal axes of the conventional cell.", "The values leave out spin–orbit coupling.", "The remaining notes are on the crystal's structure and ground state.", "In our tests on oxides, the gap in r²SCAN with a U missed measured ones by 0.5 eV on average, and was about as often too wide as too narrow.", "r²SCAN+U can choose the wrong magnetic order, or give one to a crystal that really has none."], "caution": "Some of these results are doubtful; see the notes after them.", "values": {"conductivity_W_per_m_K": null}, "structure": {"cell": {"a": 6.887, "b": 9.395, "c": 7.4, "beta": 113.45}, "sites": [["Sr", "4e", 0, 0.3328, 0.25], ["Fe", "4e", 0, 0.6869, 0.25], ["Sb", "4a", 0, 0, 0], ["O", "4e", 0, 0.0696, 0.25], ["O", "8f", 0.0979, 0.1963, 0.5974], ["O", "8f", 0.1994, 0.4416, 0.9185]], "relaxed_in": "r²SCAN+U (U = 2.5 eV on Fe)", "starting_structure": "a calculated one from the Alexandria database"}, "ground_state": {"method": "r²SCAN+U", "program": "dft", "energy_above_hull_meV_per_atom": 18, "magnetic_order": "antiferromagnetic"}, "notes_on_the_results": {"notes": ["The conductivity isn't settled, since the fitted force constants give imaginary phonons, among them a long sound wave of 7i cm⁻¹ at q = (0, 1/5, 0) (in the Brillouin zone of C2/c), moving the atoms mostly along c, with 33% of its kinetic energy on Sr, 31% on Sb, 22% on O and 14% on Fe, which may be the fit's error or a real instability.", "With the imaginary modes simply left out, phono3py gives 2.8 W/(m K) at 600 K, as a mean over directions, with principal values from 2.2 to 3.8. That is by relaxation times and tunnelling, and without four-phonon scattering. It may be far off, and counts as no value. In our test in DFT, five real crystals with modes of up to 110i cm⁻¹ came out at 0.3 to 1.9 times their measured conductivities.", "A separate calculation of its harmonic spectrum, by frozen waves, found no imaginary mode at its own wavevectors."]}, "run_times": {"this_property": ["Drawing of randomly displaced supercells: 3 s on 4 vCPUs (Intel Xeon).", "r²SCAN+U single point, 50 runs (spin-polarised): from 14 s (96 atoms, 2 k-points) to 80 s (160 atoms, 4 k-points) on 16 vCPUs (AMD EPYC), summing to 28 min.", "PBEsol+U single point, 2 runs (32 atoms, spin-polarised): 15 s (24 k-points) and 1.7 min (90 k-points) on 4 vCPUs.", "PBEsol+U relaxation (32 atoms, 24 k-points, spin-polarised, 5 steps): 79 s on 4 vCPUs (AMD EPYC 7R13).", "PBEsol+U single point with band energies, 2 runs (32 atoms, 90 k-points, spin-polarised): 1.9 min (bands at 5 k-points) and 2.5 min (bands at 70 k-points) on 4 vCPUs.", "PBEsol+U DFPT permittivity and Born charges with their ground state (32 atoms, 40 k-points, 48-point k-mesh for the field's response in a reduced basis, spin-polarised): 7.5 min on 16 vCPUs (AMD EPYC).", "phono3py, harmonic phonons, after a fit of force constants to given forces (16 atoms, 490 q-points): 1.9 min on 16 vCPUs (AMD EPYC).", "phono3py, phonon Boltzmann transport by relaxation times with three-phonon scattering, after a fit of force constants to given forces (16 atoms, 490 q-points): 5.7 min on 16 vCPUs (AMD EPYC).", "Together these used 12 vCPU-hours."]}}